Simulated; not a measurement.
{"formula": "Tl2Ag5F12", "space_group": "P-1", "property": "refractive index and optical absorption", "method": {"name": "r²SCAN by independent particles, moved to HSE06's gap, without excitons, local fields, phonons or spin–orbit coupling", "program": "dft", "known_error": "We have no test on magnets, and in our tests on 54 other crystals with direct gaps over 1.2 eV, it missed the refractive index measured below the gap by 3% on average."}, "notes": ["The onsets share the error of HSE06's gap. We have no test on such magnets, and in our tests on 44 magnetic insulators of 3d metals HSE06 missed the measured gap by 0.7 eV on average.", "The remaining notes are on the crystal's structure and ground state.", "r²SCAN can choose the wrong magnetic order, or give one to a crystal that really has none."], "caution": "Some of these results are doubtful; see the notes after them.", "values": {"refractive_index_at_long_wavelengths": 1.9, "electronic_permittivity": 3.63, "refractive_index_at_589_nm": 2.41, "refractive_index_at_589_nm_by_polarisation": {"at 32° from a": 2.03, "at 39° from c": 2.09, "at 26° from b": 3.08}, "birefringence_at_long_wavelengths": 0.23, "birefringence_at_589_nm": 1.05, "abbe_number": null, "onset_of_direct_absorption_at_1_per_μm_eV": 2.02, "onset_above_band_gap_eV": 0.22, "onset_of_direct_absorption_at_10_per_μm_eV": 2.1, "direct_absorption_at_589_nm_per_μm": 10, "efficiency_of_an_ideal_solar_cell_0.5_μm_thick_by_direct_absorption_percent": 20.4}, "structure": {"cell": {"a": 5.49, "b": 5.591, "c": 9.699, "alpha": 99.87, "beta": 99.35, "gamma": 101.56}, "sites": [["Tl", "2i", 0.2746, 0.1856, 0.4617], ["Ag", "1a", 0, 0, 0], ["Ag", "2i", 0.1939, 0.5961, 0.2008], ["Ag", "2i", 0.3777, 0.6728, 0.8574], ["F", "2i", 0.0271, 0.791, 0.4127], ["F", "2i", 0.0355, 0.2254, 0.2733], ["F", "2i", 0.2061, 0.3438, 0.9649], ["F", "2i", 0.3345, 0.9087, 0.0806], ["F", "2i", 0.4459, 0.5485, 0.6246], ["F", "2i", 0.4849, 0.0559, 0.6359]], "relaxed_in": "r²SCAN", "starting_structure": "a calculated one from the Alexandria database"}, "ground_state": {"method": "r²SCAN", "program": "dft", "energy_above_hull_meV_per_atom": 39, "magnetic_order": "antiferromagnetic", "kind_of_order_is_decided_in_this_method": false}, "notes_on_the_results": {"notes": ["Every transition is moved up by 1.27 eV, which makes the least direct gap 1.83 eV, as in HSE06. The band gap in HSE06 is 1.80 eV, and without phonons nothing is absorbed between the two.", "The transition across r²SCAN's least direct gap is forbidden or nearly so: its Kane energy 2|p|²/m is under 0.01 eV. No transition at that point up to 3.0 eV higher has a mean Kane energy of 1 eV.", "The polarisations' onsets lie close together: their spread, from where one reaches 1 per μm to where all do, is 0.05 eV.", "Up to 9 eV, the mean ε₂, smoothed by 0.1 eV, has peaks of 2.5 at 2.2 eV, 2.4 at 2.7 eV and 1.6 at 5.4 eV.", "Light of 589 nm lies above the direct gap, so the index there is the real part of a complex one, which we haven't tested and which can change fast with the wavelength. The mean index doesn't rise from 656 nm to 486, where it is 2.18 and 2.05, so it has no Abbe number.", "The mean indices, the absorption, its onsets and the efficiency are from n and k averaged over the three principal polarisations, whose permittivities are the eigenvalues of the complex tensor. The electronic permittivity is the mean of those eigenvalues in the static limit, and so needn't be the mean index squared. At 589 nm the three polarisations have indices of 2.05, 2.10 and 3.07, and coefficients 4πk/λ of 2.8, 5.4 and 22 per μm. The principal polarisations aren't all linear here, so their indices differ from those of linear ones, which give the birefringence. Where the polarisations differ much, a real film or powder can be far from their mean, depending on its grains' size and orientation.", "Sunlight (AM1.5G) offers 19.5 mA/cm² above the band gap of 1.80 eV, of which a film 500 nm thick on a mirror, with no reflection at its front, absorbs 14.8. With only the radiative loss of a perfect absorber with that gap, a film's efficiency would be 20.4%. That is as uncertain as the absorption near the edge.", "The shift exceeds the gap that it corrects, so the strength of the absorption near the edge is uncertain. Where that absorption is strong, the index is uncertain too, even at long wavelengths. In a magnet one shift for all transitions is crude, and those within an ion's own shell, which colour many such crystals, are missing. If p, d or f levels of Tl form a band edge, spin–orbit coupling mixes them, which can brighten a weak or forbidden transition, though not one that parity forbids.", "The remaining notes are on the crystal's structure and ground state.", "The crystal's relaxation began in space group C2/m with 19 atoms in the primitive cell, and didn't keep that symmetry.", "The magnetic order is undecided, since the lowest states are too close to rank with confidence.", "The ground state's band edges weren't searched for again with spin–orbit coupling, so its gap with that may be too wide.", "Without a U, the gap in r²SCAN of a compound with moments on an open d shell can be several times too narrow."]}, "run_times": {"this_property": ["HSE06 single point with band energies (38 atoms, 12 k-points, bands at 5 k-points, spin-polarised): 2.2 min on 32 vCPUs (Intel Xeon).", "r²SCAN single point with independent-particle optics (38 atoms, 84 k-points, 323 bands, k·p interpolation between the k-points, spin-polarised): 5.7 min on 16 vCPUs (Intel Xeon).", "r²SCAN single point with independent-particle optics (38 atoms, 84 k-points, 1 k-point for the optics, 49 empty bands, spin-polarised): 4.0 min on 16 vCPUs (Intel Xeon).", "Together these used 3.8 vCPU-hours."]}}